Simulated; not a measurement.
{"formula": "Ba3Al2P4", "space_group": "Pnma", "property": "surface energy and band edges", "of": {"face": "(1 0 1)", "termination": "2 Ba, with Ba at 0.48 Å beneath it as cut"}, "method": {"name": "r²SCAN+rVV10 on a slab, with HSE06 for the band edges that are marked so", "program": "dft", "known_error": "In our tests on ten faces, ionisation energies were on average 0.4 eV off in HSE06 and 0.8 in r²SCAN, and up to 1.1 and 1.7 too low (MgO), and seven faces' affinities 0.3 and 0.4 eV off on average, and up to 0.9 and 1.2; the surface energy is untested."}, "notes": ["The band edges are the crystal's own, and leave out the face's states in the gap.", "The slab is bare and stoichiometric. A learned potential (PET-OMat) chose its cut and starting positions, from which r²SCAN+rVV10 relaxed it, with its middle held. A reconstruction may have been missed.", "The remaining notes are on the crystal's structure and ground state.", "The gap in r²SCAN+rVV10 is typically 20 to 30% too narrow, by our tests."], "structure": {"cell": {"a": 7.264, "b": 11.532, "c": 11.602}, "sites": [["Ba", "4c", 0.0963, 0.25, 0.2341], ["Ba", "8d", 0.0784, 0.0772, 0.8614], ["Al", "8d", 0.0582, 0.125, 0.536], ["P", "4c", 0.3074, 0.25, 0.4721], ["P", "4c", 0.4096, 0.25, 0.8308], ["P", "8d", 0.1531, 0.5568, 0.6128]], "relaxed_in": "r²SCAN+rVV10", "starting_structure": "a calculated one from the Materials Project", "slab": {"atoms": 108, "thickness_A": 18.5, "surface_cell": {"a": 11.53, "b": 13.69, "gamma": 90.0}}}, "values": {"surface_energy_J_per_m2": 0.69, "ionisation_energy_eV": 2.92, "electron_affinity_eV": 1.36, "ionisation_energy_hse06_eV": 3.1, "electron_affinity_hse06_eV": 1.1, "gap_at_face_eV": 1.33, "filled_surface_states_above_valence_top_eV": 0.23, "tensile_surface_stress_averaged_over_directions_N_per_m": 0.7, "outer_atoms_move_out_from_slab_middle_A": {"Ba": -0.37}}, "ground_state": {"method": "r²SCAN+rVV10", "program": "dft", "energy_above_hull_meV_per_atom": 0, "magnetic_order": "none"}, "notes_on_the_results": {"notes": ["The cut breaks 13.9 Ba–P (3.14 to 3.52 Å) bonds per nm², besides 2.5 Ba–P (4.07 Å) contacts, for the two new faces together.", "The remaining notes are on the crystal's structure and ground state.", "An estimate puts this formula's other structure higher. It rests on a stored DFT result in the DFT code's r²SCAN, shifted by a fit to the scale of the DFT code's r²SCAN+rVV10. Only the shift depends on a structure that a learned potential relaxed."]}, "run_times": {"this_property": ["The learned potential PET-OMat, first guess at the structure, which DFT may not use (36 atoms): 11 s on 4 vCPUs (AMD EPYC).", "The learned potential PET-OMat, screening and relaxations of candidate slabs, 4 runs: from 51 s (at most 128 atoms, 1 face) to 7.9 min (at most 128 atoms, 13 faces) on 16 vCPUs, summing to 12 min.", "r²SCAN+rVV10 relaxation in a fixed cell, 10 runs (cell with vacuum): from 25 s (36 atoms, 6 k-points, 5 steps) to 90 s (108 atoms, 4 k-points, 6 steps) on 16 vCPUs (AMD EPYC), summing to 7.6 min.", "r²SCAN+rVV10 single point, 17 runs: from 12 s (36 atoms, 18 k-points) to 64 s (108 atoms, 6 k-points, cell with vacuum) on 16 vCPUs (AMD EPYC), summing to 8.2 min.", "r²SCAN+rVV10 single point (36 atoms, 4 k-points, cell with vacuum): 35 s on 4 vCPUs (AMD EPYC).", "r²SCAN+rVV10 single point with band energies, 7 runs: from 9 s (36 atoms, 12 k-points, bands at 1 k-point) to 2.4 min (108 atoms, 6 k-points, bands at 14 k-points, cell with vacuum) on 16 vCPUs (AMD EPYC), summing to 11 min.", "HSE06 single point with band energies (36 atoms, 8 k-points, bands at 1 k-point): 32 s on 32 vCPUs (AMD EPYC).", "HSE06 single point, 5 runs (cell with vacuum): from 39 s (36 atoms, 4 k-points) to 1.9 min (72 atoms, 2 k-points) on 16 vCPUs (AMD EPYC), summing to 6.8 min.", "Together these used 12 vCPU-hours.", "These runs were for 5 cuts of its faces together."]}}